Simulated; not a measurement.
{"formula": "TlNdMo2O8", "space_group": "P4/nnc", "property": "lattice thermal conductivity", "of": {"temperature_K": 300}, "method": {"name": "the phonons' Boltzmann equation with three-phonon, four-phonon and isotope scattering, and wave-like tunnelling between branches, on forces from r²SCAN", "program": "Our DFT code, and phono3py 4.13, with our own scripts for the force constants, the four-phonon rates and the isotopes' scattering", "known_error": "In our test of r²SCAN near 300 K on 44 crystals that are bonded in three dimensions, it lay typically 13% above single crystals' measured values and 50% above polycrystals', and one in ten was off by a factor of 2. Our first tests had four-phonon rates from the quartic constants alone. With this record's method, on r²SCAN's or r²SCAN+rVV10's forces from our DFT code, 68 crystals' conductivities near 300 K lay a median of 12% above their measured values, and missed them by a factor of 1.3 on average. Most of those have no molecular ion."}, "notes": ["The crystal is taken as perfectly ordered, and any mixing of its elements on one kind of site, as in a solid solution, would usually lower the conductivity, and greatly if their masses differ widely.", "The conductivity is a mean over directions, for the perfect lattice as it is at 0 K, whether or not that survives to this temperature.", "The force constants were fitted to the forces in 58 randomly displaced supercells, with Born charges found by perturbation theory in our DFT code with r²SCAN.", "The strongest bonds set the cubic forces' share, which says little of a loosely held atom.", "The carriers' medians are weighted by the heat that each mode carries, and that of the free path needn't be the product of the other two. These medians follow whichever modes still carry the heat, so more scattering can raise them.", "Branches are counted from the lowest at each wavevector.", "The phonons' mesh has 245 wavevectors, and a listed mode's share of the heat is that of all its equivalent wavevectors together. The modes nearest Γ also stand for the longer waves that the mesh misses, so their shares, and those of the lowest frequencies, depend on the mesh. The four-phonon rates are sampled at random, so the lifetime and share of a mode that is scattered mostly that way can be far off.", "Tunnelling between branches is in the conductivity, and is left out of the shares of the heat and of the medians.", "The 4f levels of Nd, which scatter phonons and hold heat in a real crystal, are left out.", "Wavevectors q are in the reciprocal axes of the conventional cell.", "The vibrations are calculated without spin–orbit coupling, which can shift them with such heavy atoms.", "Our tests of these vibrations against measurement had no crystal with a partly filled 4f shell in the core.", "The remaining notes are on the crystal's structure and ground state.", "Nd is calculated as trivalent, with its 4f electrons held in the core, so their moment and levels are left out. Its PAW file is pslibrary's, regenerated with an added f projector that was set by agreement with VASP.", "The gap in r²SCAN is usually too narrow, but the 4f levels that are left out, above all Pr's and Tb's, can really lie inside a wide gap, and make the real one narrower still.", "The ground state's values with spin–orbit coupling are our DFT code's without it, plus the changes that VASP finds in r²SCAN, since our DFT code can't add it with our PAW files that hold 4f electrons in the core."], "values": {"conductivity_W_per_m_K": 1.2, "conductivity_by_axis_W_per_m_K": {"a": 1.1, "b": 1.1, "c": 1.4}, "isotopically_pure_conductivity_W_per_m_K": 1.2, "conductivity_in_100_nm_grains_W_per_m_K": 1.1, "conductivity_by_axis_within_one_100_nm_grain_W_per_m_K": {"a": 1.0, "b": 1.0, "c": 1.3}, "frequency_below_which_heat_is_carried_in_100_nm_grains_cm-1": {"50%": 94, "90%": 331}, "percent_of_heat_by_the_lowest_three_branches_in_100_nm_grains": 22, "lattice_thermal_diffusivity_mm2_per_s": 0.6, "isochoric_heat_capacity_MJ_per_m3_K": 2.02, "heat_carriers": {"median_free_path_nm": 2.9, "median_speed_km_per_s": 1.5, "median_lifetime_ps": 1.9, "percent_of_heat_capacity_that_carries_half_the_heat": 4.7}, "frequency_below_which_heat_is_carried_cm-1": {"50%": 83, "90%": 320}, "percent_of_heat_by_frequency_cm-1": {"0 to 50": 34, "50 to 100": 25, "100 to 150": 18, "150 to 200": 7, "200 to 250": 2, "250 to 300": 1, "300 to 350": 5, "350 to 400": 4, "over 400": 3}, "percent_of_heat_by_branch": {"1": 15, "2": 10, "3": 5, "4": 1, "5": 1, "6": 0, "7 to 72": 68}, "modes_that_carry_the_most_heat": [{"branch": 1, "at": "q = (1/7, 0, 0)", "equivalent_wavevectors": 4, "frequency_cm-1": 15, "speed_km_per_s": 1.8, "lifetime_ps": 47, "percent_of_heat": 6.2}, {"branch": 2, "at": "q = (1/7, 0, 0)", "equivalent_wavevectors": 4, "frequency_cm-1": 18, "speed_km_per_s": 2.3, "lifetime_ps": 17, "percent_of_heat": 3.5}, {"branch": 1, "at": "q = (1/7, 0, 1/5)", "equivalent_wavevectors": 8, "frequency_cm-1": 19, "speed_km_per_s": 1.6, "lifetime_ps": 21, "percent_of_heat": 3.2}, {"branch": 3, "at": "q = (0, 0, 1/5)", "equivalent_wavevectors": 2, "frequency_cm-1": 27, "speed_km_per_s": 3.3, "lifetime_ps": 16, "percent_of_heat": 3.0}, {"branch": 2, "at": "q = (1/7, 0, 1/5)", "equivalent_wavevectors": 8, "frequency_cm-1": 22, "speed_km_per_s": 1.7, "lifetime_ps": 10, "percent_of_heat": 2.0}, {"branch": 3, "at": "q = (1/7, 0, 0)", "equivalent_wavevectors": 4, "frequency_cm-1": 26, "speed_km_per_s": 2.9, "lifetime_ps": 6.1, "percent_of_heat": 2.0}, {"branch": 2, "at": "q = (0, 0, 1/5)", "equivalent_wavevectors": 2, "frequency_cm-1": 17, "speed_km_per_s": 2.3, "lifetime_ps": 19, "percent_of_heat": 1.7}, {"branch": 1, "at": "q = (0, 0, 1/5)", "equivalent_wavevectors": 2, "frequency_cm-1": 17, "speed_km_per_s": 2.3, "lifetime_ps": 19, "percent_of_heat": 1.7}], "heat_capacity_weighted_anharmonic_linewidth_percent_of_frequency": 3.5, "cubic_forces_at_classical_thermal_displacements_percent_of_harmonic": 14, "four_phonon_percent_of_heat_carrying_phonons_scattering": 15, "tunnelling_percent_of_conductivity": 28}, "structure": {"origin_choice": 2, "cell": {"a": 6.291, "c": 9.58}, "sites": [["Tl", "2a", 0.25, 0.25, 0.25], ["Nd", "2b", 0.25, 0.25, 0.75], ["Mo", "4d", 0.25, 0.75, 0], ["O", "16k", 0.0569, 0.6341, 0.1107]], "relaxed_in": "r²SCAN", "starting_structure": "a calculated one from the Materials Project"}, "ground_state": {"method": "r²SCAN", "program": "our DFT code", "energy_above_hull_meV_per_atom": 0, "magnetic_order_without_4f_moments": "none"}, "notes_on_the_results": {"notes": ["The isotopes' scattering is by Tamura's formula, with each atom's density of modes from our own sum over 13,888 wavevectors, in place of phono3py's widths.", "The four-phonon rates are our own sum of the golden rule. Beside the quartic constants, their amplitude has the cubic ones in second order, which cancel much of the quartic term where stiff bonds swing.", "Resonances, which the three-phonon rates already count, are subtracted from the four-phonon ones, and a rate that then falls below zero is set to zero.", "The value along c is rough, since in the relaxation-time approximation it changes by 24% between a coarser mesh of phonons and this one.", "The conductivity would be 15% higher without four-phonon scattering, and unchanged in the relaxation-time approximation.", "Our own correction for the longest sound waves, which phono3py's mesh samples poorly, gives 7% of the conductivity.", "The grains' walls are taken to scatter every phonon. The conductivity in grains includes 0.34 W/(m K) of tunnelling, which was calculated again with the walls' scattering added to the modes' widths. The values by axis within one grain include tunnelling.", "Tunnelling isn't calculated again for the mean values without four-phonon scattering and with one isotope of each element, but is held at 0.34 W/(m K).", "By the fitted force constants, the lowest optical mode at Γ is 33 cm⁻¹, moving the atoms mostly perpendicular to c, with 99% of its kinetic energy on Tl; and the lowest mode of the waves that double the cell, at M, is 29 cm⁻¹, moving the atoms mostly along c, with 85% of its kinetic energy on Tl. Under 40 cm⁻¹ the fit can be off by tens of cm⁻¹, and can hide a weak instability. A mode can be low because its atoms are heavy, so these shares needn't show which atom is held most loosely.", "A separate calculation of its harmonic spectrum, by frozen waves, found no imaginary mode at its own wavevectors."]}, "run_times": {"this_property": ["Drawing of randomly displaced supercells: 2 s on 4 vCPUs (AMD EPYC).", "Our DFT code, r²SCAN single point, 62 runs: from 9 s (72 atoms, 4 k-points) to 41 s (120 atoms, 6 k-points) on 16 vCPUs (AMD EPYC), summing to 21 min.", "Our DFT code, r²SCAN DFPT permittivity and Born charges with their ground state (24 atoms, 36 k-points): 95 s on 16 vCPUs (AMD EPYC).", "phono3py and our own script, phonon Boltzmann transport with three-phonon scattering and randomly sampled four-phonon processes, after a fit of force constants to given forces (24 atoms, 245 three-phonon q-points): 9.9 min on 16 vCPUs (AMD EPYC).", "Together these used 8.7 vCPU-hours."]}}